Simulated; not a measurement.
{"formula": "Mg2CdSeS2", "space_group": "Cmc2_1", "property": "point defect", "of": {"defect": "Al on Mg's site"}, "method": {"name": "r²SCAN+rVV10 supercell at one k-point, searched from several starting structures in PBEsol, corrected for its size, and set against HSE06's band edges", "program": "VASP 6.6.1, with our DFT code for the band edges and the permittivity, and pydefect 0.10.1 for the correction", "known_error": "Twenty donors' levels were 0.15 eV from measured ones on average, but the seven deeper than 0.1 eV were 0.4 off and the worst 1.4; formation energies were 0.5 eV off for Schottky and Frenkel pairs, nearly all in halides, and a like calculation of neutral oxygen vacancies was 0.8 eV off."}, "notes": ["Charges from +1 to −1 were calculated, in a supercell of 48 atoms whose images lie 9.7 Å apart. There, at one mean-value k-point, away from Γ, VASP relaxed twelve defect structures with PBEsol, and then, with r²SCAN+rVV10, the best at each charge that the defect held. A relaxation stops, often at its first step in the second functional, once it is predicted to gain under 4 meV more in the first or 8 meV in the second, and that gain is counted. One that runs out of steps may have up to 50 meV left. The size correction (after Kumagai and Oba) uses a static permittivity of 7.0 to 7.7 by axis.", "The remaining notes are on the crystal's structure and ground state.", "The gap in r²SCAN+rVV10 is typically 20 to 30% too narrow, by our tests."], "caution": "Some of these results are doubtful; see the notes after them.", "values": {"host_band_gap_eV": 3.44, "stable_charges": [1, 0], "transition_levels": [{"charges": "+1/0", "above_valence_band_eV": 3.38, "below_conduction_band_eV": 0.06, "kind": "shallow donor"}], "formation_energy_with_fermi_level_at_valence_band_top_eV": {"+1": -2.32, "0": 1.05, "-1": 4.66}, "formation_energy_with_fermi_level_in_mid_gap_eV": -0.6, "growth_for_these_energies": {"favours_the_defect": "most", "chemical_potentials_from_elements_at_0_K_eV": {"Al": -0.44, "Mg": -1.52}, "in_equilibrium_with": ["the phases into which the crystal would decompose, in its place", "elemental Cd", "solid CdSe from the Materials Project", "solid MgS from the Materials Project", "solid CdAl₂Se₄ from the Materials Project", "solid MgAl₂S₄ from the Materials Project"]}}, "structure": {"cell": {"a": 12.379, "b": 7.112, "c": 6.644}, "sites": [["Mg", "8b", 0.1739, 0.1601, 0], ["Cd", "4a", 0, 0.3201, 0.4829], ["Se", "4a", 0, 0.3205, 0.8823], ["S", "8b", 0.1735, 0.1604, 0.3684]], "relaxed_in": "r²SCAN+rVV10", "starting_structure": "a calculated one from the Alexandria database"}, "ground_state": {"method": "r²SCAN+rVV10", "program": "our DFT code", "energy_above_hull_meV_per_atom": 59, "magnetic_order": "none"}, "notes_on_the_results": {"notes": ["Aligned by the mean electrostatic potential, HSE06's valence-band top lies 0.37 eV below r²SCAN+rVV10's, and its conduction-band bottom 0.14 eV above r²SCAN+rVV10's, whose gap is 2.92 eV with the supercell's settings. Unless it is said below, a deep level stays put while those edges move, so its depth changes by that edge's shift.", "The level (+1/0) is shallow: no deeper state of its electron was found by a search that began in PBEsol, and a hydrogen-like model with a calculated band mass of 0.25 free-electron masses binds it by roughly 0.063 eV. No negative state was found to be stable in the gap (though the crossing (+1/−1) lies only 0.05 eV inside the conduction band).", "At a charge of +1, it has 3 S at 2.28 Å and 1 Se at 2.41 Å, where Mg had 3 S at 2.44 Å and 1 Se at 2.56 Å.", "At a charge of −1 it or the atoms near it can rearrange, but the best such structure that was found misses being stable by 0.17 eV where it comes nearest: it has 3 S at 2.25 to 2.37 Å and 1 Cd at 2.60 Å, where Mg had 3 S at 2.44 Å and 1 Se at 2.56 Å (of which 1 Se is now 3.70 Å away), and lies 1.0 Å off the site, and one S atom has moved 1.2 Å off its site.", "These energies put the crystal 59 meV per atom above its competing phases of other formulas, so it is taken as level with them, which narrows the chemical potentials' range or fixes them.", "With the Fermi level less than 2.32 eV above the valence-band top its energy is below zero, so it would form until it had pushed the Fermi level back. No growth is in equilibrium with so unstable a crystal. Its own atoms' chemical potentials are on average 0.06 eV higher than those that are used, and one element's may be many times that, which would shift the formation energies, but not the levels.", "Only the nearest neighbours are listed, so longer bonds may be left out. HSE06 often makes so wide a gap too narrow, by a few tenths of an eV or, in the widest, by over 2 eV, so levels may lie further from one edge or both than is given, and one just inside the true gap may be missed. The edges' error also passes into the formation energies of charged states, and of those with a shallow or localised carrier."]}, "run_times": {"this_property": ["Our DFT code, r²SCAN single point, 2 runs (12 atoms): 8 s (36 k-points) and 43 s (128 k-points) on 4 vCPUs.", "Our DFT code, r²SCAN single point with band energies, 3 runs (12 atoms): from 18 s (36 k-points, bands at 4 k-points) to 36 s (36 k-points, bands at 63 k-points) on 4 vCPUs (Intel Xeon), summing to 77 s.", "Our DFT code, HSE06 single point with band energies (12 atoms, 36 k-points, bands at 1 k-point): 70 s on 16 vCPUs (Intel Xeon).", "Our DFT code, r²SCAN DFPT Γ-point phonons, permittivity and Born charges with their ground state (12 atoms, 72 k-points, further k-points of its own for the field's response): 35 s on 16 vCPUs (AMD EPYC).", "pydefect, finite-size charge corrections, 17 runs: 2 to 4 s each on 4 vCPUs, summing to 41 s.", "Its runs, timed or not, include those on the perfect crystal, and any on an element, but not those behind its hull of competing phases."]}}